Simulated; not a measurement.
{"formula": "CoNi3", "space_group": "Pm-3m", "property": "optical response and colour of a metal", "method": {"name": "r²SCAN", "program": "dft", "known_error": "In our tests on 21 metals, its reflectance near 633 nm missed the measured one by 4 percentage points in the median, but by 19 to 28 in copper, TiN and AuAl₂, and in an earlier test by 38 in VN."}, "notes": ["The spectrum is that of independent particles, without local fields or spin–orbit coupling. The free electrons' damping isn't calculated, but taken as 0.1 eV. The transitions between bands are smeared by 0.1 eV, and their lifetimes, which would smooth peaks and dips, are left out.", "A reflectance is a flat surface's at normal incidence, and the colour is that of its mirror reflection in daylight. They and ε are means over polarisations. The film is free-standing and has that mean ε, and the sunlight is AM1.5G. The sphere is far smaller than the wavelength, and a value for a range is a mean over photon energy.", "These are the figures of the magnetic order that is given, and can change much with that order. The plasma energy and colour can be far off if the moments are false.", "The lowest plasmon is taken as the first energy at which ε₁ rises through zero with an ε₂ under 2, or under 5 if that zero is sharp. The strongest peak of energy loss can lie far higher. Over 8 eV ε₁ often grazes zero, so the plasmon can be many eV wide, and another zero could have counted. Its energy hasn't been tested against measurement.", "The remaining notes are on the crystal's structure and ground state.", "r²SCAN puts the magnetic metals Cr, Fe and Co too low in energy beside many of their compounds, so one that has been made can seem unstable, most of all where that element is among its competing phases.", "r²SCAN can give a metal moments that are too large, or that the real one lacks, and can choose the wrong order."], "structure": {"cell": {"a": 3.492}, "sites": [["Co", "1a", 0, 0, 0], ["Ni", "3c", 0, 0.5, 0.5]], "relaxed_in": "r²SCAN", "starting_structure": "a calculated one from the Materials Project"}, "values": {"unscreened_plasma_energy_of_free_electrons_eV": 7.08, "lowest_plasmon_eV": 11.59, "interband_onset_eV": null, "reflectance_percent": {"450 nm": 69, "550 nm": 68, "633 nm": 70, "650 nm": 70}, "permittivity_at_633_nm": {"ε1": -15, "ε2": 22}, "interband_ε2": {"0.5 eV": 57, "0.75 eV": 47, "1 eV": 36, "1.25 eV": 30, "1.5 eV": 31, "2 eV": 21, "3 eV": 10, "5 eV": 3.7}, "plasmonic_quality_−ε1/ε2_at_633_nm": 0.66, "colour_CIELAB": {"L*": 86, "a*": 0, "b*": 0, "C*": 1}, "sunlight_absorbed_by_an_opaque_piece_percent": 26, "daylight_through_a_10_nm_film_percent": 19, "absorption_of_a_small_sphere_in_water_um2_per_um3": {"400 to 700 nm": 13, "700 to 1350 nm": 3.2}, "mean_interband_ε2_from_800_to_2500_nm": 38}, "ground_state": {"method": "r²SCAN", "program": "dft", "energy_above_hull_meV_per_atom": 29, "magnetic_order": "ferromagnetic"}, "notes_on_the_results": {"notes": ["The mean ε₁ first rises through zero at 5.89 eV, but with an ε₂ of 4.4 that is too damped to count as a plasmon. With such a loss a zero counts only if its width is under a fifth of its energy, and this one's width is 2.74 eV. The lowest zero that is sharp, or has little loss, is the plasmon at 11.59 eV.", "Up to 8 eV, the mean ε₂ of the transitions between bands has a local peak of 7.3 at 6.3 eV. It is already over 1 at 0.3 eV, the lowest energy that is looked at, so no onset is given. A clear window, in which it stays under 1 just above the plasmon, is looked for only where the plasmon lies under 5 eV.", "Between 0.5 and 5 eV, a small sphere of it in water absorbs with its most prominent peak at 4.90 eV, where its cross-section for each volume is 126 μm² per μm³ and ε is −2.5 + 3.9i. The sphere's plasmon needs ε₁ near −3.5 and a small ε₂.", "The remaining notes are on the crystal's structure and ground state.", "Another structure of this formula, one built by analogy with a form of CoPt₃, in space group R-3m, lies 13 meV per atom below the crystal."]}, "run_times": {"this_property": ["r²SCAN single point with independent-particle optics (4 atoms, 5,324 k-points, 75 bands, k·p interpolation between the k-points, spin-polarised): 2.5 min on 4 vCPUs (Intel Xeon)."]}}